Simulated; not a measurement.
{"formula": "U(PO4)Cl", "space_group": "Cmcm", "property": "electric field gradients and quadrupole couplings", "method": {"name": "r²SCAN+U (U = 1 eV on uranium)", "program": "dft", "known_error": "In our tests on 74 crystals, none a known magnet or with a U, 83 quadrupole couplings lay typically 10% from the measured ones, but small ones can be far off, and in four salts with nearly degenerate d orbitals Fe's Mössbauer splittings were mostly 1.6 to 3 times too large."}, "notes": ["The gradients are for atoms at rest. Vzz is the tensor's principal value of largest size. A coupling is the size of eQVzz/h, for the isotope's tabulated quadrupole moment Q (Stone, IAEA, INDC(NDS)-0833, 2021). A site's number counts its element's sites in the structure's order.", "Spin–orbit coupling is left out, which can move the gradients at and beside U. In our tests it moved some heavy elements' by next to nothing, and Bi's in Bi₂Se₃ by over half.", "The gradients are those of the magnetic state, whose order, uneven filling of the orbitals or slight distortion can give a site a gradient or an asymmetry that the structure's symmetry forbids. Where it makes a site's atoms differ, the largest is given. An NQR line leaves out the hyperfine field of that order, which would split it.", "The remaining notes are on the crystal's structure and ground state.", "The ground state's moments on uranium are the spins alone, without the orbital moments that spin–orbit coupling brings. The real moments on uranium, and their order, may be quite different, or they may vanish.", "In our tests on UO₂, CeO₂ and CeF₃, the gap in r²SCAN+U was about 1 to 3 eV too narrow (against the measured gaps in Chen and Kaltsoyannis, J. Phys. Chem. C 126, 11426, 2022; Lukens et al., Chemical Science, 2023; and Itoh et al., Journal of Luminescence, 2009).", "With spin–orbit coupling a gap in r²SCAN+U is usually too narrow, so it needn't be nearer the real one than the gap without.", "r²SCAN+U can choose the wrong magnetic order, or give one to a crystal that really has none."], "caution": "The crystal's structure or ground state is in some doubt; see the notes after the results.", "structure": {"cell": {"a": 5.257, "b": 11.809, "c": 7.02}, "sites": [["U", "4c", 0, 0.0933, 0.25], ["P", "4c", 0, 0.8127, 0.25], ["O", "8f", 0, 0.1046, 0.5775], ["O", "8g", 0.2381, 0.7402, 0.25], ["Cl", "4c", 0, 0.5059, 0.25]], "relaxed_in": "r²SCAN+U (U = 1 eV on uranium)", "starting_structure": "a calculated one from the Open Quantum Materials Database"}, "values": {"sites": {"U": {"Vzz_1e21_V_per_m2": null}, "P": {"Vzz_1e21_V_per_m2": 1.83, "asymmetry": 0.34}, "O1": {"Vzz_1e21_V_per_m2": 8.65, "asymmetry": 0.39, "isotope": "17O", "quadrupole_coupling_size_MHz": 5.35, "highest_NQR_line_MHz": 1.56}, "O2": {"Vzz_1e21_V_per_m2": 9.24, "asymmetry": 0.26, "isotope": "17O", "quadrupole_coupling_size_MHz": 5.72, "highest_NQR_line_MHz": 1.69}, "Cl": {"Vzz_1e21_V_per_m2": 9.45, "asymmetry": 0.0, "Vzz_axis": "along a", "isotope": "35Cl", "quadrupole_coupling_size_MHz": 18.7, "highest_NQR_line_MHz": 9.33}}}, "ground_state": {"method": "r²SCAN+U", "program": "dft", "energy_above_hull_meV_per_atom": 0, "magnetic_order": "ferromagnetic", "kind_of_order_is_decided_in_this_method": false}, "notes_on_the_results": {"notes": ["In 10²¹ V/m², Vzz comes out as +26.1 (asymmetry 0.31) at U. That isn't given as a value, since the f shell may be partly filled, and this calculation can't be relied on for which of its orbitals are filled.", "By Löwdin's projections, Cl's p orbital along the axis of Vzz holds 1.69 electrons, and the two across it 1.86 each on average. These counts move charge from anions to cations, so they compare only between sites with like neighbours, and to about 0.03 electron. In our tests an imbalance of under 0.2 electron followed the gradient poorly.", "The remaining notes are on the crystal's structure and ground state.", "The magnetic order is undecided, since the lowest states are too close to rank with confidence.", "The gap depends on the order: in r²SCAN+U and on the same k-points, another state, with opposed spins and no net moment, has a gap that is 0.14 eV wider.", "An order of the f orbitals strains the crystal by up to 1.1% and shifts atoms by up to 0.06 Å, which is averaged out in the structure that is given.", "The electrons with a U may settle in several states, and this is the lowest that a search found in this cell. An order of f orbitals can distort a crystal far more here than it really does."]}, "run_times": {"this_property": ["r²SCAN+U single point with electric field gradients (14 atoms, 192 k-points, spin-polarised): 52 s on 16 vCPUs (AMD EPYC).", "r²SCAN+U single point (14 atoms, 192 k-points, spin-polarised): 39 s on 16 vCPUs (AMD EPYC).", "Together these used 24 vCPU-minutes."]}}